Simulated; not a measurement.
{"formula": "DyPdBi", "space_group": "F-43m", "property": "point defect", "of": {"defect": "interstitial H"}, "method": {"name": "r²SCAN supercell at one k-point, searched from several starting structures in PBEsol, corrected for its size, and set against HSE06's band edges", "program": "VASP 6.6.1, with our DFT code for the band edges and the permittivity, and pydefect 0.10.1 for the correction", "known_error": "Hydrogen's levels were 0.07 eV from measured ones on average in eight semiconductors; formation energies were 0.5 eV off for Schottky and Frenkel pairs, nearly all in halides, and a like calculation of neutral oxygen vacancies was 0.8 eV off; those tests had no host whose gap r²SCAN closes."}, "notes": ["Charges from +1 to −1 were calculated, in a supercell of 48 atoms whose images lie 11.5 Å apart. There, at one mean-value k-point, away from Γ, VASP relaxed eleven defect structures with PBEsol, and then, with r²SCAN, the best at each charge that the defect held. A relaxation stops, often at its first step in the second functional, once it is predicted to gain under 4 meV more in the first or 8 meV in the second, and that gain is counted. One that runs out of steps may have up to 50 meV left. The size correction (after Kumagai and Oba) uses a static permittivity of 20, from our DFT code's perturbation theory with r²SCAN. That functional gives this crystal a direct gap of only 0.09 eV, so the permittivity is a rough one, from a coarse k-mesh that avoids the points of high symmetry.", "This method can miss carriers that trap themselves on low-spin Co in its oxides, so it may miss one on Pd here, and a shallow level may in truth be deep.", "H₂ is taken as no richer than at 1000 K and 1 bar, and all else is at 0 K.", "The remaining notes are on the crystal's structure and ground state.", "Dy is calculated as trivalent, with its 4f electrons held in the core, so their moment and levels are left out. Its PAW file is pslibrary's, regenerated with an added f projector that was set by agreement with VASP.", "Without spin–orbit coupling, the gap in r²SCAN of a compound of Pb, Bi or Po can be far wider than the real one, as it is in PbTe and Bi₂Te₃.", "The ground state's values with spin–orbit coupling are our DFT code's without it, plus the changes that VASP finds in r²SCAN, since our DFT code can't add it with our PAW files that hold 4f electrons in the core."], "caution": "Some of these results are doubtful; see the notes after them.", "values": {"host_band_gap_eV": 0.24, "stable_charges": [0, -1], "transition_levels": [{"charges": "0/-1", "above_valence_band_eV": 0.01, "below_conduction_band_eV": 0.23, "kind": "shallow acceptor"}], "formation_energy_with_fermi_level_at_valence_band_top_eV": {"+1": 1.7, "0": 1.53, "-1": 1.54}, "formation_energy_with_fermi_level_in_mid_gap_eV": 1.42, "growth_for_these_energies": {"favours_the_defect": "most", "chemical_potentials_from_elements_at_0_K_eV": {"H": -0.71}, "in_equilibrium_with": ["H₂ gas at 1000 K and 1 bar"]}}, "structure": {"cell": {"a": 6.668}, "sites": [["Dy", "4a", 0, 0, 0], ["Pd", "4c", 0.25, 0.25, 0.25], ["Bi", "4b", 0.5, 0.5, 0.5]], "relaxed_in": "r²SCAN", "starting_structure": "a calculated one from the Materials Project"}, "ground_state": {"method": "r²SCAN", "program": "our DFT code", "energy_above_hull_meV_per_atom": 0, "magnetic_order_without_4f_moments": "none"}, "notes_on_the_results": {"notes": ["Aligned by the mean electrostatic potential, HSE06's valence-band top lies 0.10 eV below r²SCAN's, and its conduction-band bottom 0.07 eV above r²SCAN's, whose gap is 0.07 eV with the supercell's settings. Spin–orbit coupling is left out, and may narrow that gap by up to about 1 eV. The 4f electrons of Dy are held in the core, so any band edge, level or trapping that they would bring is left out. Unless it is said below, a deep level stays put while those edges move, so its depth changes by that edge's shift.", "The level (0/−1) is shallow: no deeper state of its hole was found by a search that began in PBEsol, and a hydrogen-like model with a calculated band mass of 0.25 free-electron masses binds it by under 0.01 eV. No positive state was found to be stable in the gap (though the crossing (+1/−1) lies only 0.08 eV inside the valence band).", "At a charge of −1, it has 4 Dy at 2.64 to 2.74 Å and 4 Bi at 2.94 to 3.00 Å.", "At a charge of +1 it or the atoms near it can rearrange, but the best such structure that was found misses being stable by 0.18 eV where it comes nearest: it has 1 Pd at 1.67 Å.", "Only its likeliest places were calculated, so a lower one may have been missed. With so narrow a gap in r²SCAN the bands are far from parabolic, so the band mass is rough, and so is a shallow level's depth. Only the nearest neighbours are listed, so longer bonds may be left out."]}, "run_times": {"this_property": ["Our DFT code, r²SCAN single point, 2 runs (3 atoms): 4 s (5×5×5 k-mesh) and 13 s (14×14×14 k-mesh) on 4 vCPUs (AMD EPYC).", "Our DFT code, HSE06 single point (3 atoms, 6×6×6 k-mesh): 9 s on 16 vCPUs (AMD EPYC).", "Our DFT code, HSE06 single point with band energies, 3 runs (3 atoms, 6×6×6 k-mesh, bands at 2 k-points): 20 to 24 s each on 16 vCPUs (AMD EPYC), summing to 65 s.", "Our DFT code, r²SCAN single point with band energies (3 atoms, 6×6×6 k-mesh, bands at 4 k-points): 4 s on 4 vCPUs (AMD EPYC).", "Our DFT code, r²SCAN DFPT permittivity and Born charges with their ground state (3 atoms, 5×5×5 k-mesh): 43 s on 4 vCPUs (AMD EPYC).", "Our DFT code, r²SCAN DFPT Γ-point phonons with their ground state (3 atoms, 5×5×5 k-mesh): 58 s on 4 vCPUs (AMD EPYC).", "pydefect, finite-size charge corrections, 11 runs: 4 to 8 s each on 4 vCPUs (AMD EPYC), summing to 65 s.", "Its runs, timed or not, include those on the perfect crystal, and any on an element, but not those behind its hull of competing phases."]}}